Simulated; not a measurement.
{"material": "amorphous SiO₂/largely crystalline HfO₂ with an oxide layer of 75% Tm and 25% In", "family": "dipole layers between amorphous silica and largely crystalline hafnia", "design": {"dopant": "Tm", "codopant": "In", "share": 25}, "added_cations_1e14_per_cm2": {"In": 1.81, "Tm": 5.44}, "method": "Learned potentials made this structure. NEP89 quenched the two films, and PET-MAD relaxed them, and then, with every mass set to 25 u, melted the middle of the stack at 5000 K, held it at 3200 K for 4.5 ps, cooled it to 1400 K in 9 ps and then to 100 K, and relaxed it. r²SCAN in our DFT code at 500 eV (PAW, Γ point, dipole correction) then relaxed it for up to 12 steps, towards 0.12 eV/Å. Atoms tagged 0 stayed where the potentials put them, and those tagged 2 moved as one body. The undoped stacks' and crystalline oxides' values were calculated beforehand in our DFT code, with the same PAW files. A threshold shift is the vacuum step of a blank, which is the same stack with a layer of HfO₂, less this stack's. The learned potential is poor for open 4f shells, so it melted Lu in place of Tm, and only the DFT relaxation tells the two apart. There Tm is trivalent, with its 4f electrons held in the core, so their levels are left out of the gap.", "check_against_measurements": "This method missed its check: for six elements, differences between mean shifts were 0.32 V off, where 0.25 was allowed and predicting no change gives 0.44. That supports a large change's direction, and not its size. The other quantities are unchecked. No measured shift was compared for In. No measured shift was compared for Tm.", "limits": "There is no silicon channel, gate metal or fixed charge, and the layer was put at the interface by hand. The potentials have no explicit long-range electrostatics. PET-MAD's energies favour large dipoles more than r²SCAN's do, so it probably exaggerates differences between layers. The slab's free faces can set its gap. The melt's height is fixed by an assumed volume for each oxide, which the added thickness mostly repeats.", "note": "This is one small glass. Its step scatters from glass to glass by 0.6 to 1.2 V, depending on the layer, so only the mean of many is a prediction. A state's shares are as our DFT code divides it among the atoms, and another division would give other shares.", "caution": "Some of these results are doubtful; see the notes after them.", "zero_of_the_shifts": "The blank only adds HfO₂ to HfO₂, which should shift nothing, yet its vacuum step lies 0.26 ± 0.05 V from that of the stack with no layer, for an unknown cause. So the zero of these shifts is unsure by about that much, and those from the blank were mostly more negative than the measured ones. This layer's mean shift is negative from the blank and positive from the stack with no layer, so the calculation doesn't show which way it moves a threshold.", "threshold_shift_of_all_cells_V": {"mean": -0.171, "standard_error": 0.075, "cells": 128, "mean_from_the_stack_with_no_layer": 0.094}, "r2SCAN": {"vacuum_step_hafnia_less_silica_eV": -1.758, "slab_gap_eV": 3.62, "highest_filled_state_shares": {"O": 0.93, "Si": 0.0, "Hf": 0.07, "In": 0.0, "Tm": 0.0}, "lowest_empty_state_shares": {"O": 0.59, "Si": 0.03, "Hf": 0.11, "In": 0.19, "Tm": 0.08}, "threshold_shift_V": 0.529, "largest_force_left_eV_per_angstrom": 0.857, "dopants": {"In": {"effective_coordination_number": 5.19, "oxygen_bond_angstrom": 2.15, "share_of_its_oxygens_on_Si": 0.55, "share_of_its_oxygens_on_Hf": 0.64}, "Tm": {"effective_coordination_number": 5.18, "oxygen_bond_angstrom": 2.216, "share_of_its_oxygens_on_Si": 0.4, "share_of_its_oxygens_on_Hf": 0.68}}, "Si_O_Si_bridges": 43, "oxygens_on_one_Si": 11, "O_O_bonds": 0}, "structure_from_the_learned_potentials": {"cell_angstrom": [10.5, 10.5, 29.0], "elements": "O Si O O Si Si O O O O O Si O Si O Si O O Si O O O O Si Si O Si O Si O Si O O O Si Si O O Si O O O Si O Si O Si Si Si O O O Si Si O O O Si O O O O O O O Si O O O O O O O O O Hf Hf O O O O O O O O Hf O O O O O O O Hf O O O O O O Hf Hf O O O O Hf O Hf Hf O O O Hf Hf O O O O Hf O O O Hf O Hf O O O Hf Hf Hf O Hf O Hf O Hf Hf Hf Hf O O Hf O In O O Tm O Tm O O Tm O O In O Tm O Tm O Tm O", "tags": "10000011001001100010110110111100101010111001000100110000111000100000101021221112222212211222121221111221111112211112122111212222222222111122111111111111111111111111", "positions_angstrom": [[8.372, 9.411, 9.573], [5.124, 1.172, 6.187], [5.323, 3.706, 8.525], [8.865, 1.651, 5.89], [7.66, 2.62, 6.409], [10.136, 1.412, 6.86], [7.087, 9.189, 15.926], [1.716, 9.697, 10.263], [8.237, 4.099, 6.156], [4.528, 6.225, 8.531], [9.092, 5.293, 11.923], [8.641, 9.618, 8.017], [7.549, 8.554, 5.165], [0.553, 10.428, 11.109], [3.144, 2.884, 12.045], [0.167, 6.698, 8.551], [8.772, 8.165, 7.315], [3.753, 8.69, 8.992], [3.015, 10.055, 9.39], [9.89, 0.076, 7.738], [9.608, 3.467, 10.241], [4.028, 0.304, 10.452], [0.75, 8.021, 7.755], [9.48, 6.86, 11.589], [3.152, 8.668, 15.09], [2.434, 0.303, 8.051], [7.298, 8.681, 10.536], [8.038, 7.617, 11.495], [2.349, 3.652, 10.906], [3.327, 4.538, 9.974], [5.025, 7.752, 8.576], [9.002, 6.321, 5.346], [6.143, 1.75, 10.252], [10.246, 2.674, 7.889], [9.023, 2.038, 14.078], [6.013, 2.256, 8.722], [1.894, 8.345, 14.117], [3.163, 4.462, 7.128], [0.075, 2.442, 9.473], [1.079, 4.388, 11.692], [6.479, 9.828, 11.352], [3.552, 1.296, 5.807], [1.809, 5.321, 6.825], [3.996, 10.127, 14.824], [9.44, 5.14, 6.375], [1.423, 5.681, 8.378], [2.34, 0.419, 6.441], [9.992, 3.983, 11.719], [8.935, 7.883, 5.706], [7.305, 10.165, 7.292], [4.169, 7.465, 15.282], [8.844, 0.37, 14.217], [4.047, 4.688, 8.52], [1.264, 8.144, 6.206], [5.156, 1.198, 7.825], [0.493, 4.634, 6.105], [6.208, 7.888, 9.654], [5.459, 0.609, 11.201], [10.304, 1.012, 10.18], [9.471, 5.82, 7.852], [0.996, 1.225, 6.035], [10.416, 8.448, 5.302], [9.729, 2.771, 12.804], [2.024, 6.709, 5.959], [6.22, 2.295, 5.697], [6.49, 9.203, 6.244], [7.465, 2.416, 8.013], [5.609, 8.139, 7.1], [10.27, 6.947, 10.129], [2.268, 9.375, 5.918], [1.639, 2.7, 9.775], [5.518, 10.246, 5.51], [4.362, 5.142, 23.785], [2.962, 4.109, 17.625], [6.847, 10.391, 22.017], [8.322, 3.392, 23.404], [9.39, 6.774, 19.687], [2.812, 8.633, 19.938], [7.287, 1.209, 16.456], [1.597, 3.388, 22.018], [4.364, 8.64, 23.781], [6.844, 3.393, 22.021], [9.569, 3.4, 21.817], [4.365, 1.641, 23.782], [2.45, 2.027, 15.288], [5.732, 5.142, 22.312], [4.322, 10.394, 21.824], [8.019, 3.478, 17.931], [5.512, 3.326, 18.335], [1.597, 6.888, 22.02], [1.922, 1.636, 23.832], [9.617, 1.644, 23.77], [5.412, 8.642, 20.038], [0.483, 5.139, 22.303], [2.296, 0.064, 18.486], [7.176, 8.643, 23.832], [1.922, 5.136, 23.833], [0.179, 1.663, 20.14], [2.74, 6.93, 18.053], [5.232, 6.69, 18.083], [6.7, 1.662, 18.425], [0.486, 8.638, 22.301], [4.318, 6.894, 21.826], [5.493, 5.208, 20.172], [5.559, 1.472, 20.18], [7.475, 2.548, 14.213], [3.905, 0.071, 19.786], [2.912, 5.202, 20.029], [1.492, 8.699, 18.357], [0.487, 1.638, 22.3], [7.177, 1.641, 23.831], [5.006, 0.191, 17.942], [7.864, 10.084, 18.439], [9.535, 0.089, 19.682], [4.037, 3.49, 19.706], [1.922, 8.64, 23.832], [10.271, 7.158, 13.021], [6.846, 6.891, 22.022], [1.599, 10.389, 22.015], [9.496, 3.38, 19.559], [8.281, 5.03, 19.885], [7.789, 7.099, 18.531], [9.615, 5.144, 23.777], [6.726, 5.169, 18.505], [9.617, 8.64, 23.773], [8.323, 6.89, 23.405], [4.317, 3.397, 21.826], [9.57, 6.893, 21.816], [7.175, 5.141, 23.835], [3.068, 3.388, 23.411], [8.323, 10.39, 23.402], [5.734, 1.641, 22.31], [9.573, 10.392, 21.816], [3.069, 10.388, 23.408], [10.446, 8.674, 20.083], [1.549, 5.294, 18.533], [3.044, 1.874, 19.926], [4.06, 6.988, 19.755], [3.069, 6.888, 23.411], [5.735, 8.642, 22.31], [0.192, 6.704, 14.97], [0.2, 6.892, 18.142], [0.251, 5.156, 20.163], [8.761, 10.108, 16.454], [9.976, 9.393, 11.683], [0.078, 9.384, 13.619], [1.731, 5.597, 15.661], [6.298, 5.059, 16.418], [6.452, 0.412, 14.593], [9.814, 2.436, 15.433], [4.104, 5.769, 16.471], [9.522, 5.227, 15.359], [5.207, 0.968, 12.77], [3.214, 0.606, 16.713], [10.311, 10.058, 17.83], [1.249, 0.466, 12.541], [7.934, 3.912, 15.837], [8.24, 1.726, 19.73], [6.334, 8.617, 17.979], [0.282, 3.741, 17.977], [3.049, 1.308, 13.326], [2.386, 9.109, 16.492], [1.08, 3.547, 15.992], [9.917, 8.575, 15.476]]}, "structure_after_r2SCAN": {"cell_angstrom": [10.5, 10.5, 29.0], "elements": "O Si O O Si Si O O O O O Si O Si O Si O O Si O O O O Si Si O Si O Si O Si O O O Si Si O O Si O O O Si O Si O Si Si Si O O O Si Si O O O Si O O O O O O O Si O O O O O O O O O Hf Hf O O O O O O O O Hf O O O O O O O Hf O O O O O O Hf Hf O O O O Hf O Hf Hf O O O Hf Hf O O O O Hf O O O Hf O Hf O O O Hf Hf Hf O Hf O Hf O Hf Hf Hf Hf O O Hf O In O O Tm O Tm O O Tm O O In O Tm O Tm O Tm O", "tags": "10000011001001100010110110111100101010111001000100110000111000100000101021221112222212211222121221111221111112211112122111212222222222111122111111111111111111111111", "positions_angstrom": [[8.315, 9.442, 9.569], [5.124, 1.172, 6.187], [5.323, 3.706, 8.525], [8.865, 1.651, 5.89], [7.66, 2.62, 6.409], [10.136, 1.412, 6.86], [7.15, 9.693, 15.63], [1.634, 9.739, 10.197], [8.237, 4.099, 6.156], [4.528, 6.225, 8.531], [9.282, 5.642, 11.938], [8.641, 9.618, 8.017], [7.549, 8.554, 5.165], [0.381, 10.425, 10.933], [3.04, 2.989, 12.082], [0.167, 6.698, 8.551], [8.772, 8.165, 7.315], [3.753, 8.69, 8.992], [2.969, 10.034, 9.366], [9.89, 0.076, 7.738], [9.585, 3.547, 10.354], [3.95, 0.351, 10.387], [0.75, 8.021, 7.755], [9.614, 7.276, 11.622], [3.329, 9.302, 14.863], [2.434, 0.303, 8.051], [7.245, 8.718, 10.545], [8.023, 7.765, 11.572], [2.313, 3.703, 10.875], [3.33, 4.501, 9.94], [5.025, 7.752, 8.576], [9.002, 6.321, 5.346], [6.156, 1.75, 10.229], [10.246, 2.674, 7.889], [9.054, 2.188, 13.788], [6.013, 2.256, 8.722], [2.37, 9.526, 13.549], [3.163, 4.462, 7.128], [-0.033, 2.485, 9.505], [1.164, 4.692, 11.511], [6.37, 9.856, 11.328], [3.552, 1.296, 5.807], [1.809, 5.321, 6.825], [4.25, 10.714, 14.887], [9.44, 5.14, 6.375], [1.423, 5.681, 8.378], [2.34, 0.419, 6.441], [10.098, 4.305, 11.696], [8.935, 7.883, 5.706], [7.305, 10.165, 7.292], [4.162, 7.951, 14.951], [8.787, 0.564, 13.757], [4.047, 4.688, 8.52], [1.264, 8.144, 6.206], [5.156, 1.198, 7.825], [0.493, 4.634, 6.105], [6.196, 7.873, 9.666], [5.382, 0.638, 11.109], [10.065, 1.004, 10.056], [9.471, 5.82, 7.852], [0.996, 1.225, 6.035], [10.416, 8.448, 5.302], [10.073, 3.212, 12.99], [2.024, 6.709, 5.959], [6.22, 2.295, 5.697], [6.49, 9.203, 6.244], [7.465, 2.416, 8.013], [5.609, 8.139, 7.1], [10.293, 7.084, 10.085], [2.268, 9.375, 5.918], [1.534, 2.663, 9.87], [5.518, 10.246, 5.51], [4.361, 5.586, 23.382], [3.147, 4.572, 17.29], [6.846, 10.835, 21.614], [8.32, 3.835, 23.001], [9.386, 7.186, 19.263], [2.794, 9.026, 19.581], [7.011, 1.838, 16.075], [1.596, 3.832, 21.616], [4.363, 9.084, 23.379], [6.843, 3.836, 21.619], [9.568, 3.844, 21.414], [4.364, 2.085, 23.379], [2.151, 2.248, 14.97], [5.731, 5.586, 21.909], [4.321, 10.837, 21.422], [8.032, 3.908, 17.594], [5.575, 3.764, 18.017], [1.596, 7.332, 21.618], [1.921, 2.08, 23.429], [9.616, 2.087, 23.368], [5.403, 9.087, 19.669], [0.482, 5.582, 21.901], [2.254, 0.44, 18.226], [7.175, 9.086, 23.43], [1.92, 5.58, 23.431], [0.204, 2.11, 19.754], [2.662, 7.383, 17.649], [5.221, 7.147, 17.683], [6.688, 2.063, 18.138], [0.485, 9.081, 21.898], [4.317, 7.337, 21.423], [5.491, 5.683, 19.775], [5.578, 1.868, 19.842], [7.552, 2.818, 13.701], [3.933, 0.433, 19.435], [2.865, 5.665, 19.6], [1.483, 9.147, 17.974], [0.486, 2.081, 21.898], [7.176, 2.084, 23.429], [5.029, 0.555, 17.676], [7.886, 10.623, 18.03], [9.547, 0.555, 19.306], [4.036, 3.986, 19.282], [1.921, 9.083, 23.429], [10.34, 7.433, 13.2], [6.845, 7.335, 21.619], [1.598, 10.832, 21.613], [9.507, 3.814, 19.155], [8.272, 5.478, 19.508], [7.785, 7.544, 18.128], [9.614, 5.587, 23.375], [6.73, 5.611, 18.135], [9.616, 9.083, 23.37], [8.322, 7.333, 23.002], [4.316, 3.84, 21.424], [9.568, 7.336, 21.414], [7.174, 5.585, 23.432], [3.066, 3.831, 23.008], [8.322, 10.833, 22.999], [5.733, 2.084, 21.907], [9.571, 10.836, 21.414], [3.068, 10.831, 23.005], [10.448, 9.055, 19.635], [1.559, 5.653, 17.994], [3.133, 2.31, 19.314], [4.021, 7.411, 19.358], [3.068, 7.331, 23.008], [5.734, 9.085, 21.907], [-0.229, 6.873, 15.243], [0.032, 7.191, 17.52], [0.259, 5.618, 19.681], [8.875, 10.639, 16.087], [10.019, 9.22, 11.585], [0.219, 9.554, 13.534], [1.436, 5.882, 15.575], [6.198, 5.431, 16.035], [6.44, 0.763, 14.278], [9.629, 2.218, 15.356], [4.14, 6.206, 16.084], [9.292, 5.221, 15.186], [5.054, 1.112, 12.596], [3.19, 1.254, 16.562], [10.355, 10.571, 17.492], [0.89, 0.721, 12.281], [7.554, 3.983, 15.502], [8.265, 2.176, 19.404], [6.34, 9.102, 17.587], [0.347, 4.014, 17.57], [2.856, 1.251, 13.139], [2.388, 9.644, 16.152], [0.698, 3.752, 15.471], [9.933, 9.006, 15.378]]}, "notes_on_the_results": {"known_limit": "Where our DFT code holds a lanthanide's 4f shell in the core, it uses pslibrary's PAW files with an added f projector. That projector was set by agreement with VASP, so a repeat in VASP isn't wholly independent. "}, "run_times": ["melt and quench of 2 cells with the learned potential PET-MAD, 64 runs (164 atoms): 2,062 to 6,628 s each on 4 vCPUs (AMD EPYC, Intel Xeon).", "r²SCAN relaxation in our DFT code, 128 runs (164 atoms): 166 to 1,168 s each on 16 vCPUs (AMD EPYC, Intel Xeon).", "HSE06 single point in our DFT code, 4 runs (164 atoms): 522 to 1,091 s each on 16 vCPUs (AMD EPYC, Intel Xeon)."]}